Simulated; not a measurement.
{"formula": "ScTi3Ru4", "space_group": "Pmmm", "property": "Mössbauer parameters", "of": {"nucleus": "99Ru"}, "method": {"name": "r²SCAN", "program": "dft", "known_error": "In our tests its isomer shifts missed 11 measured ones by 0.06 mm/s on average, of a range of 1.9."}, "notes": ["The parameters are for atoms at rest. Velocities are for the γ ray of 89.4 keV. The coupling is eQVzz, for the excited level's tabulated quadrupole moment Q of +231 mb (Stone, IAEA, INDC(NDS)-0833, 2021). A site's number counts its element's sites in the structure's order.", "The isomer shift is against Ru metal, from the density at the nucleus by a straight line that is fitted to the measured shifts of 11 sites. Four of those are complex ions, which we calculated in salts of our own choice. We haven't compared this nucleus's calculated couplings with measured ones.", "Where the asymmetry is near 1, the signs and Vzz's axis say little."], "caution": "Some of these results are doubtful; see the notes after them.", "values": {"sites": {"Ru1": {"isomer_shift_mm_per_s": -0.03, "quadrupole_coupling_mm_per_s": 0.19, "Vzz_1e21_V_per_m2": 2.49, "asymmetry": 0.37, "Vzz_axis": "along b"}, "Ru2": {"isomer_shift_mm_per_s": 0.01, "quadrupole_coupling_mm_per_s": 0.13, "Vzz_1e21_V_per_m2": 1.69, "asymmetry": 0.73, "Vzz_axis": "along a"}, "Ru3": {"isomer_shift_mm_per_s": 0.0, "quadrupole_coupling_mm_per_s": 0.09, "Vzz_1e21_V_per_m2": 1.15, "asymmetry": 0.97}}, "mean_isomer_shift_mm_per_s": 0.0}, "structure": {"cell": {"a": 3.093, "b": 4.39, "c": 8.75}, "sites": [["Sc", "1a", 0, 0, 0], ["Ti", "1c", 0, 0, 0.5], ["Ti", "2r", 0, 0.5, 0.2515], ["Ru", "1f", 0.5, 0.5, 0], ["Ru", "1h", 0.5, 0.5, 0.5], ["Ru", "2s", 0.5, 0, 0.2606]], "relaxed_in": "r²SCAN", "starting_structure": "a calculated one from the Alexandria database"}, "ground_state": {"method": "r²SCAN", "program": "dft", "energy_above_hull_meV_per_atom": 8, "magnetic_order": "none"}, "notes_on_the_results": {"notes": ["At Ru1, a coarser mesh of k-points changes the quadrupole coupling by 0.01 mm/s.", "At Ru2, a coarser mesh of k-points changes the quadrupole coupling by 0.01 mm/s.", "At Ru3, a coarser mesh of k-points changes the quadrupole coupling by 0.01 mm/s.", "At Ru3 the asymmetry is so near 1 that the quadrupole coupling and Vzz have no sign.", "By Löwdin's projections, Ru1's d orbitals hold 7.51 electrons, and dxy + dx²−y² − (dxz + dyz)/2 − dz² is −0.09, with z along the axis of Vzz; Ru2's d orbitals hold 7.43 electrons, and dxy + dx²−y² − (dxz + dyz)/2 − dz² is +0.02, with z along the axis of Vzz; Ru3's d orbitals hold 7.46 electrons, and dxy + dx²−y² − (dxz + dyz)/2 − dz² is +0.04, with z along the axis of Vzz. These counts move charge from anions to cations, so they compare only between sites with like neighbours, and to about 0.03 electron. A positive imbalance makes Vzz more positive, but uneven p orbitals, which aren't counted, often outweigh it."]}, "run_times": {"this_property": ["r²SCAN single point with electric field gradients, 2 runs (8 atoms): 14 s (1,584 k-points) and 28 s (3,328 k-points) on 16 vCPUs (AMD EPYC).", "r²SCAN single point (8 atoms, 704 k-points): 37 s on 4 vCPUs (AMD EPYC).", "Together these used 14 vCPU-minutes."]}}